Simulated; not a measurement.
{"formula": "MnF2", "space_group": "Pbcn", "property": "electric field gradients and quadrupole couplings", "method": {"name": "r²SCAN+U (U = 1.7 eV on Mn)", "program": "dft", "known_error": "In our tests on 74 crystals, none a known magnet or with a U, 83 quadrupole couplings lay typically 10% from the measured ones, but small ones can be far off, and in four salts with nearly degenerate d orbitals Fe's Mössbauer splittings were mostly 1.6 to 3 times too large."}, "notes": ["The gradients are for atoms at rest. Vzz is the tensor's principal value of largest size. A coupling is the size of eQVzz/h, for the isotope's tabulated quadrupole moment Q (Stone, IAEA, INDC(NDS)-0833, 2021).", "The gradients are those of the magnetic state, whose order, uneven filling of the orbitals or slight distortion can give a site a gradient or an asymmetry that the structure's symmetry forbids. Where it makes a site's atoms differ, the largest is given. An NQR line leaves out the hyperfine field of that order, which would split it.", "The remaining notes are on the crystal's structure and ground state.", "In our tests on five chlorides and bromides, the gap in r²SCAN with a U was up to 1.5 eV too narrow. We have tested no fluoride, whose gap may be several eV too narrow.", "r²SCAN+U can choose the wrong magnetic order, or give one to a crystal that really has none."], "caution": "The crystal's structure or ground state is in some doubt; see the notes after the results.", "structure": {"cell": {"a": 4.956, "b": 5.817, "c": 5.365}, "sites": [["Mn", "4c", 0, 0.1708, 0.25], ["F", "8d", 0.2285, 0.1059, 0.5789]], "relaxed_in": "r²SCAN+U (U = 1.7 eV on Mn)", "starting_structure": "a calculated one from the Materials Project"}, "values": {"sites": {"Mn": {"Vzz_1e21_V_per_m2": -1.31, "asymmetry": 0.05, "Vzz_axis": "at 41° to its shortest bond (to F)", "isotope": "55Mn", "quadrupole_coupling_size_MHz": 10.4, "highest_NQR_line_MHz": 3.13}, "F": {"Vzz_1e21_V_per_m2": -5.44, "asymmetry": 0.54}}}, "ground_state": {"method": "r²SCAN+U", "program": "dft", "energy_above_hull_meV_per_atom": 0, "magnetic_order": "antiferromagnetic"}, "notes_on_the_results": {"notes": ["Among the atoms of Mn, Vzz lies along 2 different directions.", "By Löwdin's projections, Mn's d orbitals hold 5.19 electrons, and dxy + dx²−y² − (dxz + dyz)/2 − dz² is −0.01, with z along the axis of Vzz. These counts move charge from anions to cations, so they compare only between sites with like neighbours, and to about 0.03 electron. A positive imbalance makes Vzz more positive, but uneven p orbitals, which aren't counted, often outweigh it.", "The remaining notes are on the crystal's structure and ground state.", "The crystal's relaxation began in space group P-42m with 12 atoms in the primitive cell, and didn't keep that symmetry.", "In rougher runs, whose k-points may differ, another magnetic order has nearly the lowest one's energy, and a gap in r²SCAN+U that is about 0.4 eV wider.", "Against the structure on which the magnetic orders were first compared, the lowest one's relaxation strains the crystal by up to 4.2% and shifts atoms by up to 0.80 Å."]}, "run_times": {"this_property": ["r²SCAN+U single point with electric field gradients (24 atoms, 144 k-points, spin-polarised): 38 s on 16 vCPUs (AMD EPYC).", "r²SCAN+U single point (24 atoms, 144 k-points, spin-polarised): 54 s on 16 vCPUs (AMD EPYC).", "Together these used 25 vCPU-minutes."]}}